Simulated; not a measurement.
{"formula": "SrNbVO6", "space_group": "P3", "property": "dielectric response", "method": {"name": "r²SCAN perturbation theory, at 0 K", "program": "dft", "known_error": "In our tests against measurements, in r²SCAN, electronic permittivities under 5, in transition metals' compounds, were typically 10% off (4 crystals), and static ones from 20 to 40 were 16% off (20, mostly measured at room temperature)."}, "notes": ["The indices and the reflectance, at normal incidence, hold well below the gap and above the vibrations, and the polarisability is by Clausius and Mossotti's relation. A single permittivity is a mean over directions, and the single index and the reflectance follow from the mean electronic permittivity. The principal indices are listed lowest first, and the birefringence is their spread.", "Tensors have x along a and y in the plane of a and b, and a Born tensor is that of the atom at its site's listed position, with a row for each direction of the field. An element's sites are numbered in the structure's order.", "The listed frequencies are harmonic, at Γ and transverse, with each degenerate set given once. Stability away from Γ wasn't calculated.", "The static permittivity is for a cell that keeps its shape, so it leaves out any part from a piezoelectric strain.", "The remaining notes are on the crystal's structure and ground state.", "In our tests on thirteen oxides of pentavalent V, the gap in r²SCAN was from 13% narrower than the measured one to 30% wider, and more often wider."], "caution": "Some of these results are doubtful; see the notes after them.", "values": {"static_permittivity": 20.9, "electronic_permittivity": 4.29, "ionic_permittivity": 16.7, "refractive_index": 2.07, "principal_refractive_indices": [1.766, 2.209, 2.209], "birefringence": 0.443, "reflectance_below_the_gap": 0.122, "electronic_polarisability_Å3_per_formula_unit": 15.4, "static_permittivity_tensor": [[27.7, 0, 0], [0, 27.7, 0], [0, 0, 7.51]], "electronic_permittivity_tensor": [[4.88, 0, 0], [0, 4.88, 0], [0, 0, 3.12]], "born_charges_e": [{"site": "Sr", "mean": 2.81, "tensor": [[2.57, 0.28, 0], [-0.28, 2.57, 0], [0, 0, 3.31]]}, {"site": "Nb", "mean": 5.51, "tensor": [[7.07, -0.23, 0], [0.23, 7.07, 0], [0, 0, 2.4]]}, {"site": "V", "mean": 5.11, "tensor": [[6.43, -0.34, 0], [0.34, 6.43, 0], [0, 0, 2.47]]}, {"site": "O1", "mean": -2.27, "tensor": [[-1.51, 0.36, -0.55], [0.28, -3.91, 0.08], [-0.54, -0.01, -1.4]]}, {"site": "O2", "mean": -2.21, "tensor": [[-3.7, 0.91, 0.55], [0.8, -1.59, 0.28], [0.46, 0.34, -1.33]]}], "infrared_active_frequencies_cm-1": [118, 139, 197, 201, 232, 258, 280, 296, 378, 465, 512, 545, 618, 711, 758, 814], "permittivity_that_each_adds": [5.66, 0.95, 0.02, 0.14, 5.92, 0.07, 0.04, 0.98, 0.65, 0.1, 0.04, 0.23, 1.79, 0.01, 0.0, 0.05], "other_optical_frequencies_cm-1": [], "highest_polar_longitudinal_frequency_cm-1": 838}, "structure": {"cell": {"a": 5.161, "c": 5.337}, "sites": [["Sr", "1a", 0, 0, 0], ["Nb", "1b", "1/3", "2/3", 0.4476], ["V", "1c", "2/3", "1/3", 0.5534], ["O", "3d", 0.3841, 0.0158, 0.2974], ["O", "3d", 0.3946, 0.3824, 0.704]], "relaxed_in": "r²SCAN", "starting_structure": "a calculated one from the Alexandria database"}, "ground_state": {"method": "r²SCAN", "program": "dft", "energy_above_hull_meV_per_atom": 47, "magnetic_order": "none"}, "notes_on_the_results": {"notes": ["The k-mesh may be coarse for the vibrations. It wasn't refined further, since a small error in their forces would change the static permittivity by under 4%.", "Of the 16.7 that the ions add to the mean permittivity, 5.92 comes from the vibration at 232 cm⁻¹ (kinetic energy 71% O and 17% Nb), 5.66 from that at 118 cm⁻¹ (67% Sr and 18% O) and 1.79 from that at 618 cm⁻¹ (84% O and 12% V). The polar vibrations' mean frequency, weighted by what each adds and taken over inverse squares, is 167 cm⁻¹.", "The lowest optical vibration's kinetic energy is 67% Sr and 18% O, and the highest one's 94% O."]}, "run_times": {"this_property": ["r²SCAN DFPT Γ-point phonons, permittivity and Born charges with their ground state (9 atoms, 81 k-points, further k-points of its own for the field's response): 28 s on 16 vCPUs (Intel Xeon)."]}}